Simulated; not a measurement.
{"formula": "AgNpO4", "space_group": "P2_1/c", "property": "orbital make-up of the electronic states", "method": {"name": "r²SCAN, with Löwdin's projections of the states", "program": "our DFT code", "known_error": "In our tests on 61 crystals, our DFT code and VASP agreed within 0.05 eV on a centre and 1 point on a share nine times in ten, but another choice of orbitals often changes a share by 10 to 60% of itself, and typically moves a centre by 0.1 eV, or by 0.3 for an early metal's d and 0.7 for a metal's p."}, "notes": ["Our DFT code projects the states on free atoms' orbitals, made orthogonal by Löwdin's method, and our own script averages over energy, so counts and shares are approximate.", "A shell's centre is the mean energy of the middle 80% of its filled states, over all its element's atoms, and its marks are the means around their 10% and 90% points. Its count includes its share of the bonds, so a formally empty shell has one too.", "What a shell has below the lowest energy that is counted, as in the 2s bands of N, O and F, is left out, so its count can be short.", "Energies are from the valence-band top, and states are counted down to −12 eV. A shell may have gaps between its marks, so its centre is a mean and needn't be a level. Weight in a distant band can pull a mark far out, and the centre too.", "In reality the 5f states of Np are much changed by spin–orbit coupling and by correlation, which are left out, so their figures are only a rough guide.", "The shares of the highest filled and the lowest empty state are means over any states that are degenerate with them. Those within 0.3 eV can differ, since a flatter band nearby can outweigh that state.", "The rest of the states lies in shells that aren't named, such as most elements' outer s, or in no orbital, as between the atoms. Most metals' empty p shells aren't projected on, so their neighbours' counts and shares take in part of that weight.", "The d shell of Np is wide enough to take in part of the neighbours' states, so its weight in the filled states can be too high.", "The remaining notes are on the crystal's structure and ground state.", "Where empty 5f levels set the gap, that in r²SCAN can be far narrower than a hybrid functional's, and we haven't tested it against measurement.", "With spin–orbit coupling a gap in r²SCAN is usually too narrow, so it needn't be nearer the real one than the gap without."], "values": {"filled_shells": {"Ag 4d": {"electrons_per_atom": 9.8, "centre_eV": -1.93, "lower_mark_eV": -3.8, "upper_mark_eV": -0.6}, "Np 6d": {"electrons_per_atom": 1.7, "centre_eV": -4.53, "lower_mark_eV": -5.6, "upper_mark_eV": -2.6}, "Np 5f": {"electrons_per_atom": 3.6, "centre_eV": -2.89, "lower_mark_eV": -4.5, "upper_mark_eV": -0.7}, "O 2p": {"electrons_per_atom": 4.4, "centre_eV": -3.5, "lower_mark_eV": -5.3, "upper_mark_eV": -1.4}}, "shares_within_0.3_eV_of_the_valence_band_top_percent": {"Ag 4d": 47, "O 2p": 33, "Np 5f": 15, "Np 6d": 1, "the rest": 4}, "shares_within_0.3_eV_of_the_conduction_band_bottom_percent": {"Np 5f": 99}, "shares_of_the_highest_filled_state_percent": {"Ag 4d": 42, "O 2p": 34, "Np 5f": 18, "Np 6d": 1, "the rest": 4}, "shares_of_the_lowest_empty_state_percent": {"Np 5f": 99, "O 2p": 1}}, "structure": {"cell": {"a": 5.855, "b": 5.349, "c": 6.024, "beta": 108.16}, "sites": [["Ag", "2a", 0, 0, 0], ["Np", "2d", 0.5, 0, 0.5], ["O", "4e", 0.209, 0.1603, 0.4342], ["O", "4e", 0.3695, 0.6977, 0.7081]], "relaxed_in": "r²SCAN", "starting_structure": "a calculated one from the Alexandria database"}, "ground_state": {"method": "r²SCAN", "program": "our DFT code", "energy_above_hull_meV_per_atom": 29, "magnetic_order": "none"}, "run_times": {"this_property": ["Our DFT code, r²SCAN single point with density of states (12 atoms, 180 k-points, 1,100-point k-mesh for the density of states): 27 s on 16 vCPUs (AMD EPYC)."]}}